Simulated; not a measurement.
{"formula": "Ag2As2O7", "space_group": "C2/m", "property": "band gap and magnetic moments under pressure", "method": {"name": "r²SCAN, from cells of slightly less and more volume with the shape and atoms relaxed, at 0 K", "program": "dft", "known_error": "In our tests of r²SCAN on nine mostly stiff crystals without moments, the gap's dE/d ln V was on average 1.0 eV from the measured one and its dE/dP 7 meV per GPa, though a soft crystal's error per GPa can be many times that, and those tests say nothing of a magnet's slopes."}, "notes": ["The remaining notes are on the crystal's structure and ground state.", "r²SCAN can choose the wrong magnetic order, or give one to a crystal that really has none."], "caution": "Some of these results are doubtful; see the notes after them.", "structure": {"cell": {"a": 7.48, "b": 8.988, "c": 4.812, "beta": 108.02}, "sites": [["Ag", "4g", 0, 0.3059, 0], ["As", "4i", 0.2061, 0, 0.4104], ["O", "2c", 0, 0, 0.5], ["O", "4i", 0.3799, 0, 0.7362], ["O", "8j", 0.2149, 0.1553, 0.2252]], "relaxed_in": "r²SCAN", "starting_structure": "a calculated one from the Alexandria database"}, "values": {"gap_slope_with_pressure_meV_per_GPa": -6.9, "gap_slope_with_log_volume_eV": 0.44, "least_direct_gap_slope_with_log_volume_eV": -0.06, "log_moment_slope_with_log_volume": 0.07, "hydrostatic_bulk_modulus_GPa": 63.6}, "ground_state": {"method": "r²SCAN", "program": "dft", "energy_above_hull_meV_per_atom": 51, "band_gap_eV": 0.58, "magnetic_order": "antiferromagnetic"}, "notes_on_the_results": {"notes": ["With 2% less and more volume (steps of 0.02 in ln V), and the shape and atoms relaxed, in the same magnetic order, the pressure changes by +1.41 and −1.14 GPa, which is a bulk modulus of 63.6 GPa. Each 1% of volume changes a by 0.54%, b by 0.16% and c by 0.51%, and the angles too.", "The r²SCAN gap changes by −10 meV when squeezed and by +8 meV when stretched, so dE/d ln V is 0.44 eV and dE/dP is −6.9 meV per GPa.", "The least direct gap changes by +2 meV when squeezed and by 0 meV when stretched, so its dE/d ln V is −0.06 eV and its dE/dP is 0.9 meV per GPa. The two sides differ, so that slope is rough.", "The integral of the spin density's size, which is 0.14 μB per atom, changes by −0.21% when squeezed and by +0.07% when stretched, so d ln m/d ln V is 0.07.", "A slope of under 1 eV in the volume is within the method's error, so even its sign is unsure.", "The remaining notes are on the crystal's structure and ground state.", "Without a U, the gap in r²SCAN of a compound with moments on an open d shell can be several times too narrow."]}, "run_times": {"this_property": ["r²SCAN relaxation in a fixed cell, 7 runs (22 atoms, 144 k-points, spin-polarised): from 16 s (1 step) to 68 s (5 steps) on 16 vCPUs, summing to 4.9 min.", "r²SCAN single point with band energies, 3 runs (22 atoms, 144 k-points, spin-polarised): from 18 s (bands at 50 k-points) to 48 s (bands at 58 k-points) on 16 vCPUs, summing to 90 s.", "Together these used 1.7 vCPU-hours."]}}